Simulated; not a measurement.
{"formula": "Ni4CuZn7", "space_group": "P-1", "property": "relaxed structure and formation energy", "method": {"name": "r²SCAN", "program": "dft", "known_error": "On alloys and other crystals with few anions or none in our tests, it missed measured formation enthalpies by 0.05 eV per atom and volumes by 1.5% on average. Its competing phases and elements may have used any of our builds. Put on one zero, their energies agreed within 0.13 meV per atom in nine of ten, but about one magnetic run in fifty ended in another state."}, "notes": ["A learned potential took the relaxation's first steps, and DFT finished it. No distortion of lower symmetry was looked for, except any that an order of spins or orbitals brings, so the crystal may be unstable against one.", "The hull is built from a list of measured and predicted phases of these elements, in the same method. Most of those were relaxed by a learned potential and then loosely by DFT, which in a few left the potential's cell as it was.", "In our tests the cohesive energies of 22 transition metals missed by 0.4 eV per atom on average, and a compound carries its elements' errors in proportion.", "The states at the Fermi level are averaged over about 0.1 eV.", "A label such as Ni1 counts that element's sites, in the structure's order.", "The formation energy is relative to ferromagnetic fcc Ni, fcc Cu and hcp Zn.", "Our list of phases has no other structure of this formula, so none was compared."], "values": {"formation_energy_eV_per_atom": -0.149, "energy_above_hull_meV_per_atom": 66, "cohesive_energy_eV_per_atom": 2.88, "band_gap_eV": 0.0, "states_at_fermi_level_per_eV_per_atom": 0.41, "unenhanced_sommerfeld_coefficient_mJ_per_K2_per_mol_of_atoms": 0.96, "density_g_per_cm3": 8.64, "volume_Å3_per_atom": 12.11, "magnetic_order": "none", "dimensions_of_bonding": 3, "is_polar": false, "nearest_neighbours_Å": {"Ni–Zn": 2.47, "Cu–Zn": 2.53}, "neighbours": {"Ni1": "9 Zn at 2.49 to 2.67 Å and 3 Ni (1 at 2.62, 1 at 2.64 and 1 at 2.68 Å) [cuboctahedron]", "Ni2": "8 Zn at 2.47 to 2.64 Å, 3 Ni (1 at 2.60, 1 at 2.62 and 1 at 2.64 Å) and 1 Cu at 2.62 Å [cuboctahedron]", "Cu": "10 Zn at 2.53 to 2.68 Å and 2 Ni at 2.62 Å [cuboctahedron]", "Zn1": "4 Ni (2 at 2.50 and 2 at 2.54 Å), 2 Cu at 2.53 Å and 6 Zn (2 at 2.60, 2 at 2.62 and 2 at 2.69 Å) [cuboctahedron]", "Zn2 and Zn3": "6 Ni at 2.47 to 2.67 Å, 5 Zn at 2.49 to 2.74 Å and 1 Cu at 2.59 Å [cuboctahedron]", "Zn4": "3 Ni (1 at 2.47, 1 at 2.55 and 1 at 2.59 Å), 7 Zn at 2.50 to 2.74 Å and 2 Cu at 2.57 and 2.68 Å [cuboctahedron]"}, "lowest_mixture_of_other_formulas": [{"formula": "NiZn", "space_group": "P4/mmm", "share_of_atoms": 0.566, "formation_energy_eV_per_atom": -0.254, "structure_is_from": "the Materials Project"}, {"formula": "Ni16Zn53", "space_group": "Cmce", "share_of_atoms": 0.218, "formation_energy_eV_per_atom": -0.201, "structure_is_from": "the Materials Project"}, {"formula": "Cu5Zn8", "space_group": "I-43m", "share_of_atoms": 0.217, "formation_energy_eV_per_atom": -0.126, "structure_is_from": "the Materials Project"}], "energy_above_that_mixture_meV_per_atom": 66}, "structure": {"cell": {"a": 4.58, "b": 5.052, "c": 6.781, "alpha": 75.69, "beta": 73.04, "gamma": 88.24}, "sites": [["Ni", "2i", 0.1684, 0.4228, 0.328], ["Ni", "2i", 0.3267, 0.8339, 0.6694], ["Cu", "1a", 0, 0, 0], ["Zn", "1c", 0, 0.5, 0], ["Zn", "2i", 0.1661, 0.9176, 0.3428], ["Zn", "2i", 0.3306, 0.3351, 0.6568], ["Zn", "2i", 0.4984, 0.7502, 0.9916]], "relaxed_in": "r²SCAN", "before_relaxation": {"source": "a calculated one from the Alexandria database", "space_group": "P-1", "cell": {"a": 4.641, "b": 5.134, "c": 6.854, "alpha": 77.85, "beta": 72.94, "gamma": 89.59}, "sites": [["Ni", "2i", 0.1683, 0.4233, 0.3269], ["Ni", "2i", 0.3249, 0.8343, 0.6708], ["Cu", "1a", 0, 0, 0], ["Zn", "1c", 0, 0.5, 0], ["Zn", "2i", 0.1691, 0.9178, 0.343], ["Zn", "2i", 0.3308, 0.3352, 0.655], ["Zn", "2i", 0.4991, 0.7504, 0.9912]]}}, "notes_on_the_results": {"notes": ["No lower state came from starting with parallel or opposed spins."]}, "run_times": {"relaxation_and_ground_state": ["The learned potential PET-OMat, first guess at the structure, which DFT may not use (12 atoms): 9 s on 4 vCPUs (Intel Xeon).", "r²SCAN single point (12 atoms, 72 k-points, spin-polarised): 29 s on 4 vCPUs (Intel Xeon).", "r²SCAN single point, 10 runs: from 9 s (12 atoms, 240 k-points, spin-polarised, light settings) to 41 s (24 atoms, 120 k-points, spin-polarised, light settings) on 16 vCPUs, summing to 3.9 min.", "r²SCAN relaxation, 2 runs (12 atoms): 14 s (280 k-points, 7 steps) and 54 s (672 k-points, 6 steps) on 16 vCPUs.", "r²SCAN single point with band energies (12 atoms, 320 k-points, bands at 805 k-points): 48 s on 16 vCPUs (Intel Xeon).", "Together these used 95 vCPU-minutes."]}}